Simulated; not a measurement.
{"formula": "CaAu5Al2", "space_group": "Immm", "property": "optical response and colour of a metal", "method": {"name": "r²SCAN", "program": "dft", "known_error": "In our tests on 21 metals, its reflectance near 633 nm missed the measured one by 4 percentage points in the median, but by 19 to 28 in copper, TiN and AuAl₂, and in an earlier test by 38 in VN."}, "notes": ["The spectrum is that of independent particles, without local fields or spin–orbit coupling. The free electrons' damping isn't calculated, but taken as 0.1 eV. The transitions between bands are smeared by 0.1 eV, and their lifetimes, which would smooth peaks and dips, are left out.", "A reflectance is a flat surface's at normal incidence, and the colour is that of its mirror reflection in daylight. They and ε are means over polarisations. The film is free-standing and has that mean ε, and the sunlight is AM1.5G. The sphere is far smaller than the wavelength, and a value for a range is a mean over photon energy.", "r²SCAN puts the filled d bands of Au too high, so any transitions from them begin too low, in a true metal by some tenths of an eV.", "The lowest plasmon is taken as the first energy at which ε₁ rises through zero with an ε₂ under 2, or under 5 if that zero is sharp. The strongest peak of energy loss can lie far higher. Over 8 eV ε₁ often grazes zero, so the plasmon can be many eV wide, and another zero could have counted. Its energy hasn't been tested against measurement."], "values": {"unscreened_plasma_energy_of_free_electrons_eV": 5.9, "least_unscreened_plasma_energy_over_polarisations_eV": 5.47, "polarisation_of_plasmon_and_onset": "along b", "lowest_plasmon_eV": 11.31, "interband_onset_eV": null, "reflectance_percent": {"450 nm": 71, "550 nm": 76, "633 nm": 75, "650 nm": 75}, "permittivity_at_633_nm": {"ε1": -16, "ε2": 16}, "interband_ε2": {"0.5 eV": 75, "0.75 eV": 61, "1 eV": 49, "1.25 eV": 36, "1.5 eV": 25, "2 eV": 16, "3 eV": 5.0, "5 eV": 4.6}, "plasmonic_quality_−ε1/ε2_at_633_nm": 0.99, "colour_CIELAB": {"L*": 90, "a*": -3, "b*": 3, "C*": 4}, "sunlight_absorbed_by_an_opaque_piece_percent": 24, "daylight_through_a_10_nm_film_percent": 26, "width_of_hyperbolic_range_eV": 0.0, "absorption_of_a_small_sphere_in_water_um2_per_um3": {"400 to 700 nm": 21, "700 to 1350 nm": 2.8}, "mean_interband_ε2_from_800_to_2500_nm": 48}, "structure": {"cell": {"a": 4.111, "b": 6.901, "c": 11.083}, "sites": [["Ca", "2a", 0, 0, 0], ["Au", "2d", 0.5, 0, 0.5], ["Au", "8l", 0, 0.211, 0.3642], ["Al", "4j", 0.5, 0, 0.2665]], "relaxed_in": "r²SCAN", "starting_structure": "a calculated one from the Alexandria database"}, "ground_state": {"method": "r²SCAN", "program": "dft", "energy_above_hull_meV_per_atom": 86, "magnetic_order": "none"}, "notes_on_the_results": {"notes": ["The free electrons' plasma energy is 5.90 eV (5.7 along a, 6.4 along b and 5.5 along c). The plasmon is given for light polarised along b, where the crystal conducts best. That polarisation's ε₁ first rises through zero at 4.42 eV, but with an ε₂ of 4.3 that is too damped to count as a plasmon. With such a loss a zero counts only if its width is under a fifth of its energy, and this one's width is 4.30 eV. The lowest zero that is sharp, or has little loss, is the plasmon at 11.31 eV.", "For light polarised along b, the ε₂ of the transitions between bands is already over 1 at 0.3 eV, the lowest energy that is looked at, so no onset is given. A clear window, in which it stays under 1 just above the plasmon, is looked for only where the plasmon lies under 5 eV.", "At 633 nm, by axis, ε is −14 + 19i along a, −18 + 8.9i along b and −16 + 21i along c. Depending on the polarisation, it reflects 70% along a, 82% along b and 72% along c, a contrast of 12 points.", "The absorption of a small sphere of it in water has no strong, clear peak between 0.5 and 5 eV, but rises to 88 μm² per μm³ by 5 eV. The sphere's plasmon needs ε₁ near −3.5 and a small ε₂.", "From 4.42 eV to 5.13 eV, ε₁ is negative for one polarisation and positive for another, and that is the widest of several such stretches. But to count as hyperbolic it has to be larger in size than ε₂ in both, and no such range is 0.05 eV wide. Within that stretch it comes nearest at 4.72 eV, where ε is −0.85 + 4.4i along a, 0.45 + 4.8i along b and −2.5 + 4.7i along c."]}, "run_times": {"this_property": ["r²SCAN single point with independent-particle optics (8 atoms, 384 k-points, 192-point k-mesh for the optics, 110 bands, k·p interpolation between the k-points): 1.7 min on 4 vCPUs (AMD EPYC)."]}}